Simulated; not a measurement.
{"fragment": "Mo(HBr)(NH2)Br", "formula": "MoH3NBr2", "face": "β-Mo₂N(001)", "about": "Part of a network of reactions for the thermal atomic layer deposition of Mo2N on itself. The slab was cut from the crystal at rev-vdW-DF2's lattice (a = 4.244, c = 7.987 Å), and is 10.3 Å thick, with its lowest 67% of atoms held and Mo and N outermost. In rev-vdW-DF2 it had the lowest surface energy of 12 endings with the film's own formula, of 8 low-index faces that aren't polar, each in its smallest cell. In rev-vdW-DF2's tests of this slab with Cl, CO and an adatom, a finer k-mesh than the energies' moved an energy of adsorption by up to 0.03 eV (1.3%), a wider cell (where the site was the same) by 0.01 eV (0.4%), and more held layers by 0.01 eV (0.6%), where the percentages are of those energies' mean size. In rev-vdW-DF2 3.5% of the bulk crystal's phonon modes are imaginary, down to 125i cm⁻¹, so it may distort, though this slab didn't. By that functional's static energies this ending would take up more N wherever the film is stable, so a lone fragment here binds to a face that would probably be partly covered. Vibrations are taken on a rigid slab, so by the reduced mass the stretch of a bond to one of its N, other than H's, can be a quarter or more too low. The film is taken to be this form of the crystal, though it may grow in another, or be amorphous.", "method": "Plane-wave PAW DFT. rev-vdW-DF2 made the structures and vibrations, from starts that learned potentials proposed, and r²SCAN+rVV10, optB88-vdW and RPBE are single points on those structures. optB88-vdW is close kin to rev-vdW-DF2, so their agreement shows little, and RPBE has no dispersion, so it binds large fragments too weakly. A star marks what is adsorbed. Each fragment is alone in its cell on a clean face, where a film that grows is crowded and rough. Energies are electronic, with no zero-point energy unless they say so. The slab is Mo72N36, with its lowest 72 atoms held, in a cell of 1.08 nm² by 27.5 Å, with a dipole correction. Its k-mesh is 2×2 shifted for structures and 3×3 shifted for energies, which are extrapolated from a Gaussian smearing of 0.2 eV. Each energy had a search for lower electronic states. rev-vdW-DF2's also tested for a magnet, and the other methods have spin only where it found one. Free molecules and solids were relaxed in rev-vdW-DF2 too, in cells and meshes of their own, and each method has one cutoff for them and the slab. Atoms count as bonded within 1.22 times the sum of their covalent radii plus 0.1 Å, and hollows of different stacking aren't told apart. Wavenumbers are with the slab held still, so by the reduced mass the stretch of a bond to one of its atoms is too low, by up to about half where that atom is much the lighter.", "search": "The learned potential PET-MAD relaxed 112 starts, which were made by docking it at random sites. It then tried 64 changes to the lowest. Another learned potential relaxed 144 more starts. DFT relaxed 5 of the proposed structures.", "known_errors": ["Against 9 binding energies of H, O and small molecules on Ru, Rh and Ir, derived from measurements, the mean absolute error was 0.33 eV (29% of the mean size) in rev-vdW-DF2, 0.49 (43%) in r²SCAN+rVV10, 0.33 (29%) in optB88-vdW and 0.29 (25%) in RPBE. In rev-vdW-DF2, all of them were too strong. RPBE's error is mostly that of NH₃ and two alkanes, which it binds too weakly or not at all. In rev-vdW-DF2, 7 differences between them of over 0.2 eV (0.61 on average) were 25% off, and 100% had the right sign. So rev-vdW-DF2 missed our pass mark (0.2 eV and 25%, with differences under 50% off and 85% right in sign). Trends between faces are barely tested. No measured case had a halogen, a precursor or a large ligand, or was on Mo or a compound.", "In all 26 whole reactions that were checked against tabulated enthalpies (of metal halides, carbonyls and RuO₄), all four methods put the way from the gaseous precursor to the film too far uphill, by a mean 1.6 to 1.9 eV a molecule (47% to 57% of the mean size). Their spread doesn't show this error, and how it's shared among the steps is unknown.", "A random 75 early fragments were searched again, about three times as hard and from another seed. In rev-vdW-DF2 that found a state over 0.1 eV lower (3% of a mean formation energy) in 6 of them, by at most 0.8 eV. The larger ones among them had had about 50 to 65 starts on PET-MAD, where later ones have 112."], "first_starts_that_became_something_else_on_PET-MAD": {"Mo(NH2)Br2* + H*": 48, "Mo(NH2)Br* + Br* + H*": 33, "Mo(NH2)Br* + HBr*": 7, "MoH(NH2)* + 2 Br*": 4, "others": 8}, "formation_energy_eV": {"reaction": "Mo(solid) + 2 HBr(g) + NH3(g) → Mo(HBr)(NH2)Br* + H2(g)", "rev-vdW-DF2": -2.7, "r²SCAN+rVV10": -2.97, "optB88-vdW": -2.93, "RPBE": -1.3, "range": "1.67 eV, 67% of their mean size (0.27 eV without RPBE)", "signs": "agree"}, "in_rev-vdW-DF2": {"bonded": "Mo to 4 Mo; Br to 1 Mo; N to 1 Mo", "bonds_to_the_slab_Å": {"Mo1–Mo(s)": [2.27, 2.84, 2.85, 3.16], "Br4–Mo(s)": [2.64], "N5–Mo(s)": [2.14]}, "own_bonds_Å": {"Mo1–Br2": 2.74, "Br2–H3": 1.47, "Mo1–Br4": 2.59, "Mo1–N5": 2.1, "N5–H6": 1.03, "N5–H7": 1.03}, "bader_charge_e": -0.44, "bader_charges_e": {"Mo1": 0.63, "Br2": -0.14, "H3": 0.09, "Br4": -0.55, "N5": -1.18, "H6": 0.35, "H7": 0.35}, "work_function_eV": {"clean": 4.15, "with_it": 3.52}, "d_band_centre_of_the_bonded_atoms_when_clean_eV": -0.3, "largest_move_of_a_slab_atom_Å": 0.3, "wavenumbers_cm-1": "30 41 58 74 94 134 145 189 202 205 233 410 419 510 618 692 751 1483 2157 3313 3400", "poses_and_their_eV_above_it_on_the_structures_mesh": [["Mo to 4 Mo; Br to 1 Mo; N to 1 Mo", 0.0], ["Mo to 4 Mo; Br to 1 Mo; N to 1 Mo", 0.03], ["Mo to 4 Mo; Br to 1 Mo; N to 1 Mo", 0.17], ["Mo to 4 Mo; Br to 1 Mo; N to 1 Mo", 0.2]], "structure_Å": "Mo1 0.00 0.00 1.64; Br2 -1.25 -1.61 3.48; H3 -1.00 -1.16 4.86; Br4 -1.57 1.93 2.36; N5 1.70 -1.21 1.93; H6 2.47 -0.78 2.44; H7 1.55 -2.16 2.31; Mo(s) -1.03 -1.07 -0.07; Mo(s) 1.81 1.75 -0.27; Mo(s) -1.04 1.87 -0.22; Mo(s) 1.87 -1.10 -0.20"}, "doubts": ["Some of these results are doubtful; see the notes after them."], "notes_on_the_results": {"doubts": ["In DFT 1 of its 5 starts didn't stay whole, and the lowest of those became Mo(HBr)(NH2)* + Br*, so this minimum may be a high and short-lived one, whose energy is no guide to how strongly the face binds it."]}, "run_times": ["a search for a fragment's poses with the learned potential PET-MAD (115 atoms): 1,122 s on 16 vCPUs (AMD EPYC).", "relaxations with a learned potential, and not DFT (115 atoms): 28 s on one shared H100.", "rev-vdW-DF2 relaxation of a slab, 6 runs (108 to 115 atoms): 56 to 945 s each on 16 vCPUs (AMD EPYC, Intel Xeon).", "rev-vdW-DF2 single point on a slab, with a search for lower electronic states, 3 runs (108 to 115 atoms): 31 to 1,487 s each on 16 vCPUs (AMD EPYC, Intel Xeon).", "r²SCAN+rVV10 single point on a slab, with a search for lower electronic states, 2 runs (108 to 115 atoms): 227 to 504 s each on 16 vCPUs (AMD EPYC, Intel Xeon).", "optB88-vdW single point on a slab, with a search for lower electronic states, 2 runs (108 to 115 atoms): 95 to 106 s each on 16 vCPUs (Intel Xeon).", "RPBE single point on a slab, with a search for lower electronic states, 2 runs (108 to 115 atoms): 76 to 122 s each on 16 vCPUs (AMD EPYC, Intel Xeon).", "rev-vdW-DF2 force constants of an adsorbate by finite differences in the DFT code, 2 runs (115 atoms): 576 to 1,406 s each on 16 vCPUs (AMD EPYC, Intel Xeon)."]}